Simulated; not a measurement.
{"step": "Al(acac)* → Al* + acac*", "abbreviations": {"acac": "acetylacetonate, C5H7O2"}, "face": "Rh(100)", "about": "Part of a network of reactions for the thermal atomic layer deposition of Rh on itself. The slab was cut from the crystal at rev-vdW-DF2's lattice (a = 3.811 Å), and is 7.6 Å thick, with its lowest 60% of atoms held. In rev-vdW-DF2 its surface energy is 14% above that of the lowest face that was tried, (111). In rev-vdW-DF2's tests of this slab with Cl, CO and an adatom, a finer k-mesh than the energies' moved an energy of adsorption by up to 0.01 eV (0.6%), a wider cell (where the site was the same) by 0.007 eV (0.4%), and more held layers by 0.02 eV (1.1%), where the percentages are of those energies' mean size.", "method": "Plane-wave PAW DFT in our DFT code. rev-vdW-DF2 made the structures and vibrations, from starts that learned potentials proposed, and r²SCAN+rVV10, optB88-vdW and RPBE are single points on those structures. optB88-vdW is close kin to rev-vdW-DF2, so their agreement shows little, and RPBE has no dispersion, so it binds large fragments too weakly. A star marks what is adsorbed. Each fragment is alone in its cell on a clean face, where a film that grows is crowded and rough. Energies are electronic, with no zero-point energy unless they say so. The slab is Rh80, with its lowest 48 atoms held, in a cell of 1.16 nm² by 25 Å, with a dipole correction. Its k-mesh is 2×2 shifted for structures and 3×3 for energies, which are extrapolated from a Gaussian smearing of 0.2 eV. Each energy had a search for lower electronic states. rev-vdW-DF2's also tested for a magnet, and the other methods have spin only where it found one. Wavenumbers are with the slab held still, so by the reduced mass the stretch of a bond to one of its atoms is too low, by up to about half where that atom is much the lighter. Reactants and products are each at their lowest found, and apart, from runs that aren't among those timed here. Atoms count as bonded within 1.22 times the sum of their covalent radii plus 0.1 Å, and hollows of different stacking aren't told apart.", "search": "The learned potential PET-MAD began 32 scans, and refined the lowest, which it also tried at 24 other places. Another learned potential climbed from 32 copies of the lowest tops. DFT tried 3 of the lowest paths, and a lower one may exist. Moves between sites and conformers are taken to be faster than the step. One calculator jumped between all these structures, which is the likely cause of any warning on its trajectory's energy.", "known_errors": ["Against 15 barriers of small molecules on Ru, Rh, Ir and NiAl, derived from measurements (three are those of functionals that match molecular beams, one of them RPBE), the mean absolute error was 0.41 eV (46% of the mean size) in rev-vdW-DF2, 0.50 (55%) in r²SCAN+rVV10, 0.35 (39%) in optB88-vdW and 0.16 (18%) in RPBE. On average rev-vdW-DF2 put the 7 from the gas 0.56 eV (77%) too low, the 5 splittings on the surface 0.29 eV (31%) too low and the 3 recombinations 0.28 eV (22%) too high. In rev-vdW-DF2, 29 differences between them of over 0.2 eV (0.87 on average) were 58% off, and 86% had the right sign. So rev-vdW-DF2 missed our pass mark (0.2 eV and 25%, with differences under 50% off and 85% right in sign). RPBE met it. Trends between faces are barely tested. No measured case had a halogen, a precursor or a large ligand, or was on Mo or a silicide.", "In all 26 whole reactions that were checked against tabulated enthalpies (of metal halides, carbonyls and RuO₄), all four methods put the way from the gaseous precursor to the film too far uphill, by a mean 1.6 to 1.9 eV a molecule (47% to 57% of the mean size). Their spread doesn't show this error, and how it's shared among the steps is unknown.", "A random 162 steps were searched again on PET-MAD alone, about three times as hard and from another seed. In rev-vdW-DF2 its top was over 0.1 eV lower (about 14% of a typical barrier) in 24, and that much higher in 11. Only 10 of the lower ones were converged saddles that lead to the products, and those were at most 0.5 eV lower.", "As a test of the program alone, VASP made r²SCAN+rVV10 single points on the same structures for 1099 steps of smaller fragments without spin. Its barriers differed from our DFT code's by a mean 0.004 eV (0.6% of their mean size), and by at most 0.03."], "outcome": "The top is a saddle that was converged on DFT's forces, with a negative curvature along its mode. DFT relaxations from its two sides gave the structures before and after it. Those could stop at 0.05 eV/Å, so either may be a shelf and no true minimum. It's the highest point of a path of several stages, not all of which DFT followed. The reactants are still whole on both sides of this saddle, so it only changes how they're bound. A further search went on from there towards the products, and its top lies 0.09 eV lower in rev-vdW-DF2.", "top_above_the_reactants_eV": {"rev-vdW-DF2": 1.09, "r²SCAN+rVV10": 1.28, "optB88-vdW": 0.99, "RPBE": 0.95, "range": "0.33 eV, 31% of their mean size (0.29 eV without RPBE)"}, "reaction_energy_eV": {"rev-vdW-DF2": 0.55, "r²SCAN+rVV10": 0.62, "optB88-vdW": 0.57, "RPBE": 0.56, "range": "0.07 eV, 12% of their mean size (0.07 eV without RPBE)", "signs": "agree"}, "rates": {"about": "By transition-state theory, at kT/h over the highest in free energy of the top and the two sides, with no tunnelling, diffusion or count of equivalent paths. Where two fragments meet, a constant is per site, and is to be multiplied by both coverages. The adsorbate's atoms vibrate harmonically on a rigid slab, with imaginary modes and those under 50 cm⁻¹ raised to that, which understates the entropy of what is loosely bound.", "°C": [200, 300, 400], "forward": {"rev-vdW-DF2_zero_point_change_to_the_top_eV": 0.0, "rev-vdW-DF2_prefactor_over_the_top_at_300_°C_per_s": "1.8e+13", "log10_rate_constant_per_s": {"rev-vdW-DF2": [1.6, 3.7, 5.1], "r²SCAN+rVV10": [-0.4, 2.0, 3.7], "optB88-vdW": [2.7, 4.5, 5.9], "RPBE": [3.1, 4.9, 6.2], "range": [3.5, 2.9, 2.5], "range_without_RPBE": [3.1, 2.5, 2.2]}}, "backward": {"rev-vdW-DF2_zero_point_change_to_the_top_eV": 0.0, "rev-vdW-DF2_prefactor_over_the_top_at_300_°C_per_s": "1.4e+13", "log10_rate_constant_per_s": {"rev-vdW-DF2": [7.4, 8.5, 9.2], "r²SCAN+rVV10": [6.1, 7.3, 8.2], "optB88-vdW": [8.7, 9.5, 10.0], "RPBE": [8.9, 9.7, 10.2], "range": [2.8, 2.4, 2.0], "range_without_RPBE": [2.6, 2.2, 1.8]}}}, "in_rev-vdW-DF2": {"apart": {"Al(acac)*": "Al to 4 Rh; C to 1 Rh (×2); O to 1 Rh; C to 2 Rh", "Al*": "Al to 4 Rh", "acac*": "C to 1 Rh (×2); O to 1 Rh (×2); C to 2 Rh"}, "along_the_path": {"before": {"eV_against_the_top_on_the_structures_mesh": -0.77, "parting_Al1–O7_Å": 1.86, "bonded": "Al to 4 Rh; C to 1 Rh (×2); O to 1 Rh"}, "top": {"eV_against_the_top_on_the_structures_mesh": 0.0, "parting_Al1–O7_Å": 1.79, "bonded": "Al to 2 Rh; C to 1 Rh (×2); O to 1 Rh"}, "after": {"eV_against_the_top_on_the_structures_mesh": -0.45, "parting_Al1–O7_Å": 1.85, "bonded": "Al to 4 Rh; C to 1 Rh (×2); O to 1 Rh"}}, "at_the_top": {"bonds_to_the_slab_Å": {"Al1–Rh(s)": [2.33, 2.46], "C8–Rh(s)": [2.27], "C10–Rh(s)": [2.2], "O15–Rh(s)": [2.03]}, "own_bonds_Å": {"C2–C6": 1.5, "Al1–O7": 1.79, "C6–O7": 1.32, "C6–C8": 1.42, "C8–C10": 1.49, "C10–C11": 1.52, "C10–O15": 1.35}, "bader_charge_e": 0.65, "bader_charges_e": {"Al1": 1.67, "C2": 0.02, "C6": 0.67, "O7": -1.34, "C8": -0.1, "C10": 0.55, "C11": 0.02, "O15": -1.02}, "work_function_eV": {"clean": 5.37, "with_it": 4.52}, "d_band_centre_of_the_bonded_atoms_when_clean_eV": -1.69, "largest_move_of_a_slab_atom_Å": 0.19, "wavenumbers_cm-1": "116i 56 70 90 108 159 164 188 205 224 251 291 323 351 420 436 503 550 605 636 794 847 882 952 973 986 1007 1084 1162 1207 1320 1331 1344 1388 1401 1405 1411 1434 2895 2915 2967 2969 3003 3012 3042", "structure_Å": "Al1 0.00 0.00 1.90; C2 3.39 -1.34 3.29; H3 2.95 -2.25 2.85; H4 3.25 -1.41 4.38; H5 4.46 -1.30 3.06; C6 2.65 -0.14 2.78; O7 1.36 -0.16 3.05; C8 3.37 0.95 2.21; H9 4.44 0.91 2.45; C10 2.84 2.34 2.07; C11 3.51 3.38 2.95; H12 4.60 3.32 2.91; H13 3.18 4.39 2.66; H14 3.19 3.21 4.00; O15 1.50 2.48 1.99; Rh(s) 1.03 0.15 -0.19; Rh(s) -1.67 0.16 0.10; Rh(s) 3.67 0.14 0.12; Rh(s) 3.66 2.82 0.09; Rh(s) 0.99 2.84 0.07"}}, "run_times": ["a search for a fragment's poses with the learned potential PET-MAD (95 atoms): 1,001 s on 16 vCPUs (AMD EPYC).", "a search for a step's saddles with the learned potential PET-MAD, 2 runs (95 atoms): 1,907 to 2,947 s each on 16 vCPUs (Intel Xeon).", "rev-vdW-DF2 search for a saddle and its ends in our DFT code, with the learned potential PET-MAD choosing the steps, 3 runs (95 atoms): 1,086 to 1,675 s each on 16 vCPUs (AMD EPYC, Intel Xeon).", "rev-vdW-DF2 relaxation of a slab in our DFT code (80 atoms): 67 s on 16 vCPUs (Intel Xeon).", "rev-vdW-DF2 single point on a slab in our DFT code, with a search for lower electronic states, 3 runs (80 to 95 atoms): 36 to 907 s each on 16 vCPUs (AMD EPYC, Intel Xeon).", "r²SCAN+rVV10 single point on a slab in our DFT code, with a search for lower electronic states, 2 runs (80 to 95 atoms): 157 to 191 s each on 16 vCPUs (AMD EPYC).", "optB88-vdW single point on a slab in our DFT code, with a search for lower electronic states, 2 runs (80 to 95 atoms): 129 to 266 s each on 16 vCPUs (Intel Xeon).", "RPBE single point on a slab in our DFT code, with a search for lower electronic states, 2 runs (80 to 95 atoms): 74 to 153 s each on 16 vCPUs (AMD EPYC, Intel Xeon).", "searches for saddles and their ends with a learned potential, and not DFT (95 atoms): 26 s on one shared H100.", "rev-vdW-DF2 force constants of an adsorbate by finite differences in our DFT code, 3 runs (95 atoms): 809 to 1,803 s each on 16 vCPUs (AMD EPYC, Intel Xeon)."]}